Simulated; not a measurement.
{"formula": "CrVW2O8", "space_group": "Cmmm", "property": "infrared spectrum", "method": {"name": "r²SCAN+U (U = 1 eV on Cr, 1 eV on V and 3 eV on W), from the harmonic vibrations at Γ and the Born charges, with those charges from Berry phases, and with the electronic permittivity in HSE06", "program": "dft", "known_error": "In our tests of r²SCAN on 200 measured infrared and Raman lines of 41 crystals, half of the frequencies were within 1.6% and nine in ten within 7%, soft ones worst, but no intensity was compared with a measurement; none of those tests was on a magnet."}, "notes": ["In our tests HSE06's electronic permittivity was 5% below the measured one in MnO, and 7 to 25% below PBEsol+U's in four oxides.", "By symmetry, the optical modes are 5Ag + 3B1g + 3B2g + 4B3g, seen in Raman spectra alone; 6B1u + 5B2u + 6B3u, seen in infrared spectra alone; and Au, seen in neither.", "Only a few kinds of bond are examined in naming a mode's motion, so it may also stretch others.", "The lines are at their harmonic, transverse frequencies, and a negative one is imaginary. Stability away from Γ wasn't calculated. Intensities are areas, averaged over directions and for a mole of the formula as it's written. A relative one has the largest as 100, and is null where symmetry forbids the line. Brackets give the direction of the field that is absorbed. Only the main shares of the kinetic energy are given.", "The values leave out spin–orbit coupling.", "The remaining notes are on the crystal's structure and ground state.", "The gap in r²SCAN+U may be too narrow, but a U on Mo or W can also open a gap in a crystal that is really a metal.", "The magnetic orders were compared without spin–orbit coupling, which is strong on W, and can change which is lowest.", "r²SCAN+U can choose the wrong magnetic order, or give one to a crystal that really has none."], "caution": "Some of these results are doubtful; see the notes after them.", "values": {"infrared_active_lines": 17, "strongest_line_cm-1": null, "as_calculated_for_the_unstable_structure": {"strongest_line_cm-1": 537, "its_intensity_km_per_mol": 4472, "total_intensity_km_per_mol": 16549, "highest_polar_longitudinal_frequency_cm-1": 832, "lines": [{"frequency_cm-1": -325, "symmetry": "B2g", "relative_intensity": null, "raman_active": true, "kinetic_energy": "O 85%", "motion": "stretches W–O"}, {"frequency_cm-1": 120, "symmetry": "B1u (∥ c)", "relative_intensity": 19, "raman_active": false, "kinetic_energy": "W 35%, O 32%, Cr 18%"}, {"frequency_cm-1": 124, "symmetry": "B3g", "relative_intensity": null, "raman_active": true, "kinetic_energy": "W 99%"}, {"frequency_cm-1": 165, "symmetry": "B1g", "relative_intensity": null, "raman_active": true, "kinetic_energy": "O 100%"}, {"frequency_cm-1": 174, "symmetry": "B2g", "relative_intensity": null, "raman_active": true, "kinetic_energy": "W 84%, O 16%"}, {"frequency_cm-1": 194, "symmetry": "B3u (∥ a)", "relative_intensity": 51, "raman_active": false, "kinetic_energy": "O 63%, V 30%"}, {"frequency_cm-1": 252, "symmetry": "B3u (∥ a)", "relative_intensity": 15, "raman_active": false, "kinetic_energy": "Cr 37%, V 31%, O 27%"}, {"frequency_cm-1": 278, "symmetry": "B2u (∥ b)", "relative_intensity": 2, "raman_active": false, "kinetic_energy": "Cr 50%, V 24%, O 19%"}, {"frequency_cm-1": 290, "symmetry": "Ag", "relative_intensity": null, "raman_active": true, "kinetic_energy": "W 95%"}, {"frequency_cm-1": 293, "symmetry": "B2u (∥ b)", "relative_intensity": 0, "raman_active": false, "kinetic_energy": "V 48%, O 29%, W 24%"}, {"frequency_cm-1": 300, "symmetry": "B1g", "relative_intensity": null, "raman_active": true, "kinetic_energy": "O 100%"}, {"frequency_cm-1": 301, "symmetry": "B3u (∥ a)", "relative_intensity": 4, "raman_active": false, "kinetic_energy": "O 95%"}, {"frequency_cm-1": 309, "symmetry": "B3g", "relative_intensity": null, "raman_active": true, "kinetic_energy": "O 100%"}, {"frequency_cm-1": 335, "symmetry": "Au", "relative_intensity": null, "raman_active": false, "kinetic_energy": "O 100%"}, {"frequency_cm-1": 341, "symmetry": "B3u (∥ a)", "relative_intensity": 0, "raman_active": false, "kinetic_energy": "Cr 46%, V 27%, W 24%"}, {"frequency_cm-1": 361, "symmetry": "B1u (∥ c)", "relative_intensity": 19, "raman_active": false, "kinetic_energy": "V 72%, O 20%"}, {"frequency_cm-1": 373, "symmetry": "B2u (∥ b)", "relative_intensity": 25, "raman_active": false, "kinetic_energy": "O 42%, Cr 39%, V 18%"}, {"frequency_cm-1": 376, "symmetry": "B1u (∥ c)", "relative_intensity": 41, "raman_active": false, "kinetic_energy": "Cr 62%, O 38%", "motion": "stretches Cr–O"}, {"frequency_cm-1": 417, "symmetry": "B1g", "relative_intensity": null, "raman_active": true, "kinetic_energy": "O 100%"}, {"frequency_cm-1": 451, "symmetry": "B3u (∥ a)", "relative_intensity": 3, "raman_active": false, "kinetic_energy": "O 93%", "motion": "stretches Cr–O"}, {"frequency_cm-1": 480, "symmetry": "B3g", "relative_intensity": null, "raman_active": true, "kinetic_energy": "O 99%", "motion": "stretches W–O"}, {"frequency_cm-1": 482, "symmetry": "Ag", "relative_intensity": null, "raman_active": true, "kinetic_energy": "O 97%"}, {"frequency_cm-1": 487, "symmetry": "B2g", "relative_intensity": null, "raman_active": true, "kinetic_energy": "O 99%", "motion": "stretches Cr–O"}, {"frequency_cm-1": 537, "symmetry": "B3u (∥ a)", "relative_intensity": 100, "raman_active": false, "kinetic_energy": "O 97%", "motion": "stretches W–O"}, {"frequency_cm-1": 547, "symmetry": "B1u (∥ c)", "relative_intensity": 32, "raman_active": false, "kinetic_energy": "O 96%", "motion": "stretches W–O"}, {"frequency_cm-1": 558, "symmetry": "B2u (∥ b)", "relative_intensity": 40, "raman_active": false, "kinetic_energy": "O 94%", "motion": "stretches W–O"}, {"frequency_cm-1": 577, "symmetry": "B3g", "relative_intensity": null, "raman_active": true, "kinetic_energy": "O 100%", "motion": "stretches W–O"}, {"frequency_cm-1": 591, "symmetry": "B2u (∥ b)", "relative_intensity": 18, "raman_active": false, "kinetic_energy": "O 94%", "motion": "stretches Cr–O and W–O"}, {"frequency_cm-1": 627, "symmetry": "B1u (∥ c)", "relative_intensity": 0, "raman_active": false, "kinetic_energy": "O 94%", "motion": "stretches W–O"}, {"frequency_cm-1": 652, "symmetry": "Ag", "relative_intensity": null, "raman_active": true, "kinetic_energy": "O 100%", "motion": "stretches W–O"}, {"frequency_cm-1": 689, "symmetry": "Ag", "relative_intensity": null, "raman_active": true, "kinetic_energy": "O 99%", "motion": "stretches W–O and Cr–O"}, {"frequency_cm-1": 771, "symmetry": "B1u (∥ c)", "relative_intensity": 0, "raman_active": false, "kinetic_energy": "O 99%", "motion": "stretches W–O"}, {"frequency_cm-1": 819, "symmetry": "Ag", "relative_intensity": null, "raman_active": true, "kinetic_energy": "O 100%", "motion": "stretches W–O"}]}}, "structure": {"cell": {"a": 6.386, "b": 6.486, "c": 6.259}, "sites": [["Cr", "2a", 0, 0, 0], ["V", "2d", 0, 0, 0.5], ["W", "4l", 0, 0.5, 0.2485], ["O", "4i", 0, 0.3052, 0], ["O", "4j", 0, 0.3051, 0.5], ["O", "8o", 0.2013, 0, 0.2466]], "relaxed_in": "r²SCAN+U (U = 1 eV on Cr, 1 eV on V and 3 eV on W)", "starting_structure": "a calculated one, made by putting other elements into a structure from the Materials Project or the Crystallography Open Database and relaxing it with the learned potential PET-OMat"}, "ground_state": {"method": "r²SCAN+U", "program": "dft", "energy_above_hull_meV_per_atom": 0, "magnetic_order": "ferromagnetic"}, "notes_on_the_results": {"notes": ["No line or strength counts as a value, since the structure is unstable.", "The Born charges, as means over directions and each element's atoms, are 3.79 for Cr, 4.22 for V, 6.74 for W and −2.69 for O. A line's dipole needn't follow from the mean Born charges, since their principal values run from 3.97 to 8.63 for W and from −4.95 to −1.01 for O.", "An imaginary frequency means that in r²SCAN+U the crystal would distort along that vibration. Moving the atoms along the vibration at 325i cm⁻¹ would lower the space group to C2/m.", "The remaining notes are on the crystal's structure and ground state.", "The gap depends on the magnetic order: on the k-points of the final runs in r²SCAN+U, an order with opposed spins at +6.0 meV per Cr or V or W atom has a gap about 0.4 eV wider than the given order's.", "A U works against bonds between atoms of Mo or W, and favours moments in their place. In this crystal, atoms of Mo or W have moments, and their polyhedra share edges or faces. Not all such neighbours really bond. But if these do, their moments, their couplings and the gap may be false, and a form with shorter bonds may be more stable. An oxide may also seem much more stable than it is: of 36 with such moments, the U lowered the energy above the hull in 28, and by over 100 meV per atom in 11."]}, "run_times": {"this_property": ["r²SCAN+U finite-difference Γ-point phonons with their ground state (12 atoms, 300 k-points, spin-polarised): 4.3 min on 16 vCPUs (AMD EPYC).", "r²SCAN+U single point with Berry-phase polarisation, 18 runs (12 atoms, 384 k-points, spin-polarised): 9 to 48 s each on 16 vCPUs (AMD EPYC), summing to 8.1 min.", "HSE06 single point (12 atoms, 72 k-points, spin-polarised): 17 min on 16 vCPUs (AMD EPYC).", "HSE06 DFPT permittivity and Born charges with their ground state (12 atoms, 72 k-points, further k-points of its own for the field's response, spin-polarised): 2.8 min on 32 vCPUs (AMD EPYC).", "Together these used 9.2 vCPU-hours."]}}